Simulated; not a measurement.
{"series": "Loss of X from BCl2X as a radical, in the gas", "what_changes": "the ligand X", "about": "These values are gathered from the members' own records, and the series may have further members that aren't given here. A pair of members is compared in the methods that have both. The methods disagree on it if two put it in opposite orders, each by more than any stated margin, and it's otherwise too close to tell if one is within that margin. Signs are counted likewise. A percentage is null where the mean size is within the margin. Agreement between methods doesn't show that they're right.", "quantities": [{"quantity": "the reaction's enthalpy at 298 K, in kJ/mol", "methods_and_checks": ["Single points, in Gaussian bases, on PBE0-D3(BJ) structures, with shared vibrational and spin–orbit terms. CCSD(T) is in a triple-zeta basis, with MP2's correction to quadruple zeta. A member may never have been made. The check that follows covers only the members that are marked as within it. On 36 measured main-group bond enthalpies (nearly all to H, halogens or alkyls, and none of them to Ga or In), ωB97M-V is off by a mean of 10 kJ/mol (3.1%), and passes the marks that were set beforehand."], "members": [{"member": "BCpCl2 (X = Cp)", "ωB97M-V": 363.6, "PBE0-D3(BJ)": 346.9, "r²SCAN-D4": 326.8, "ωB97M(2)": 366.4, "CCSD(T)": 359.2}, {"member": "B(allyl)Cl2 (X = allyl, allyl)", "note": "The DFT code warned of allyl in CCSD(T) (reference not lowest), so that method's value is less sure.", "ωB97M-V": 378.8, "PBE0-D3(BJ)": 355.1, "r²SCAN-D4": 328.9, "ωB97M(2)": 378.7, "CCSD(T)": 368.9}, {"member": "BHCl2 (X = H)", "ωB97M-V": 443.7, "PBE0-D3(BJ)": 419.9, "r²SCAN-D4": 414.4, "ωB97M(2)": 440.5, "CCSD(T)": 437.8}, {"member": "BMeCl2 (X = Me)", "ωB97M-V": 452.1, "PBE0-D3(BJ)": 432.6, "r²SCAN-D4": 409.3, "ωB97M(2)": 449.0, "CCSD(T)": 437.9}, {"member": "BEtCl2 (X = Et)", "ωB97M-V": 437.3, "PBE0-D3(BJ)": 415.3, "r²SCAN-D4": 392.1, "ωB97M(2)": 436.2, "CCSD(T)": 426.7}, {"member": "B(nPr)Cl2 (X = nPr, propyl)", "ωB97M-V": 439.4, "PBE0-D3(BJ)": 417.3, "r²SCAN-D4": 394.3, "ωB97M(2)": 438.3, "CCSD(T)": 428.9}, {"member": "B(iPr)Cl2 (X = iPr, isopropyl)", "ωB97M-V": 420.6, "PBE0-D3(BJ)": 395.8, "r²SCAN-D4": 372.7, "ωB97M(2)": 421.9, "CCSD(T)": 414.2}, {"member": "B(nBu)Cl2 (X = nBu, butyl)", "ωB97M-V": 439.7, "PBE0-D3(BJ)": 417.4, "r²SCAN-D4": 393.9, "ωB97M(2)": 438.5, "CCSD(T)": 429.3}, {"member": "B(iBu)Cl2 (X = iBu, isobutyl)", "ωB97M-V": 441.7, "PBE0-D3(BJ)": 419.2, "r²SCAN-D4": 395.9, "ωB97M(2)": 440.1, "CCSD(T)": 430.7}, {"member": "B(tBu)Cl2 (X = tBu, tert-butyl)", "ωB97M-V": 410.1, "PBE0-D3(BJ)": 380.9, "r²SCAN-D4": 358.6, "ωB97M(2)": 412.7, "CCSD(T)": 405.9}, {"member": "B(CH2tBu)Cl2 (X = CH2tBu, neopentyl)", "ωB97M-V": 438.1, "PBE0-D3(BJ)": 414.8, "r²SCAN-D4": 391.6, "ωB97M(2)": 436.0, "CCSD(T)": 426.8}, {"member": "B(CH2SiMe3)Cl2 (X = CH2SiMe3, trimethylsilylmethyl)", "ωB97M-V": 462.8, "PBE0-D3(BJ)": 443.3, "r²SCAN-D4": 420.0, "ωB97M(2)": 460.4, "CCSD(T)": 449.5}, {"member": "B(CH2Ph)Cl2 (X = CH2Ph, benzyl)", "ωB97M-V": 392.4, "PBE0-D3(BJ)": 369.7, "r²SCAN-D4": 345.2, "ωB97M(2)": 392.9, "CCSD(T)": 382.6}, {"member": "B(CF3)Cl2 (X = CF3, trifluoromethyl)", "ωB97M-V": 428.8, "PBE0-D3(BJ)": 396.6, "r²SCAN-D4": 382.2, "ωB97M(2)": 423.4, "CCSD(T)": 416.7}, {"member": "B(vinyl)Cl2 (X = vinyl, vinyl)", "ωB97M-V": 493.4, "PBE0-D3(BJ)": 473.8, "r²SCAN-D4": 451.3, "ωB97M(2)": 493.4, "CCSD(T)": 482.8}, {"member": "BPhCl2 (X = Ph)", "ωB97M-V": 506.7, "PBE0-D3(BJ)": 485.4, "r²SCAN-D4": 461.3, "ωB97M(2)": 507.3, "CCSD(T)": 496.1}, {"member": "B(SiH3)Cl2 (X = SiH3, silyl)", "ωB97M-V": 365.9, "PBE0-D3(BJ)": 345.6, "r²SCAN-D4": 327.7, "ωB97M(2)": 361.1, "CCSD(T)": 355.9}, {"member": "B(SiMe3)Cl2 (X = SiMe3, trimethylsilyl)", "ωB97M-V": 383.0, "PBE0-D3(BJ)": 357.9, "r²SCAN-D4": 340.5, "ωB97M(2)": 376.7, "CCSD(T)": 372.3}, {"member": "B(SiCl3)Cl2 (X = SiCl3, trichlorosilyl)", "ωB97M-V": 370.8, "PBE0-D3(BJ)": 348.2, "r²SCAN-D4": 329.2, "ωB97M(2)": 367.8, "CCSD(T)": 363.6}, {"member": "B(GeH3)Cl2 (X = GeH3, germyl)", "ωB97M-V": 338.8, "PBE0-D3(BJ)": 327.0, "r²SCAN-D4": 311.4, "ωB97M(2)": 341.5, "CCSD(T)": 338.8}, {"member": "BFCl2 (X = F)", "ωB97M-V": 695.8, "PBE0-D3(BJ)": 670.8, "r²SCAN-D4": 671.6, "ωB97M(2)": 689.0, "CCSD(T)": 686.4}, {"member": "BCl3 (X = Cl)", "ωB97M-V": 503.8, "PBE0-D3(BJ)": 488.6, "r²SCAN-D4": 481.4, "ωB97M(2)": 497.6, "CCSD(T)": 488.1}, {"member": "BCl2Br (X = Br)", "ωB97M-V": 415.1, "PBE0-D3(BJ)": 410.1, "r²SCAN-D4": 403.3, "ωB97M(2)": 419.5, "CCSD(T)": 414.0}, {"member": "BCl2I (X = I)", "ωB97M-V": 327.2, "PBE0-D3(BJ)": 326.4, "r²SCAN-D4": 315.0, "ωB97M(2)": 334.8, "CCSD(T)": 330.1}, {"member": "BCl2(NCO) (X = NCO, isocyanato)", "ωB97M-V": 558.2, "PBE0-D3(BJ)": 546.7, "r²SCAN-D4": 530.1, "ωB97M(2)": 558.6, "CCSD(T)": 546.5}, {"member": "BCl2(NH2) (X = NH2, amido)", "ωB97M-V": 574.8, "PBE0-D3(BJ)": 553.6, "r²SCAN-D4": 534.8, "ωB97M(2)": 572.4, "CCSD(T)": 560.0}, {"member": "BCl2(NHMe) (X = NHMe, methylamido)", "ωB97M-V": 553.1, "PBE0-D3(BJ)": 531.2, "r²SCAN-D4": 510.1, "ωB97M(2)": 553.6, "CCSD(T)": 544.3}, {"member": "BCl2(NHEt) (X = NHEt, ethylamido)", "ωB97M-V": 553.1, "PBE0-D3(BJ)": 531.4, "r²SCAN-D4": 510.1, "ωB97M(2)": 554.0, "CCSD(T)": 545.3}, {"member": "BCl2(NHiPr) (X = NHiPr, isopropylamido)", "ωB97M-V": 557.6, "PBE0-D3(BJ)": 535.8, "r²SCAN-D4": 514.5, "ωB97M(2)": 558.3, "CCSD(T)": 549.0}, {"member": "BCl2(NHtBu) (X = NHtBu, tert-butylamido)", "ωB97M-V": 549.5, "PBE0-D3(BJ)": 526.1, "r²SCAN-D4": 504.2, "ωB97M(2)": 549.0, "CCSD(T)": 539.5}, {"member": "BCl2(NMe2) (X = NMe2, dimethylamido)", "ωB97M-V": 528.7, "PBE0-D3(BJ)": 505.8, "r²SCAN-D4": 483.1, "ωB97M(2)": 531.5, "CCSD(T)": 524.2}, {"member": "BCl2(NEtMe) (X = NEtMe, ethylmethylamido)", "ωB97M-V": 527.0, "PBE0-D3(BJ)": 503.6, "r²SCAN-D4": 480.8, "ωB97M(2)": 529.9, "CCSD(T)": 523.2}, {"member": "BCl2(NEt2) (X = NEt2, diethylamido)", "ωB97M-V": 527.6, "PBE0-D3(BJ)": 503.3, "r²SCAN-D4": 480.7, "ωB97M(2)": 530.5, "CCSD(T)": 524.1}, {"member": "BCl2(NiPr2) (X = NiPr2, diisopropylamido)", "ωB97M-V": 515.0, "PBE0-D3(BJ)": 490.3, "r²SCAN-D4": 465.6, "ωB97M(2)": 515.6, "CCSD(T)": 508.4}, {"member": "BCl2(NC4H8) (X = NC4H8, pyrrolidino)", "ωB97M-V": 531.6, "PBE0-D3(BJ)": 506.7, "r²SCAN-D4": 484.6, "ωB97M(2)": 533.8, "CCSD(T)": 525.5}, {"member": "BCl2(NSi2H6) (X = NSi2H6, disilylamido)", "ωB97M-V": 575.9, "PBE0-D3(BJ)": 551.5, "r²SCAN-D4": 527.1, "ωB97M(2)": 577.8, "CCSD(T)": 570.1}, {"member": "BCl2(hmds) (X = hmds, bis(trimethylsilyl)amido)", "ωB97M-V": 557.6, "PBE0-D3(BJ)": 531.6, "r²SCAN-D4": 507.3, "ωB97M(2)": 556.1, "CCSD(T)": 548.6}, {"member": "BCl2(OH) (X = OH, hydroxo)", "ωB97M-V": 621.6, "PBE0-D3(BJ)": 598.6, "r²SCAN-D4": 589.4, "ωB97M(2)": 619.2, "CCSD(T)": 612.1}, {"member": "BCl2(OMe) (X = OMe, methoxo)", "ωB97M-V": 568.9, "PBE0-D3(BJ)": 541.2, "r²SCAN-D4": 528.4, "ωB97M(2)": 570.7, "CCSD(T)": 568.2}, {"member": "BCl2(OEt) (X = OEt, ethoxo)", "ωB97M-V": 570.3, "PBE0-D3(BJ)": 542.6, "r²SCAN-D4": 529.4, "ωB97M(2)": 572.6, "CCSD(T)": 570.9}, {"member": "BCl2(OiPr) (X = OiPr, isopropoxo)", "ωB97M-V": 579.8, "PBE0-D3(BJ)": 552.1, "r²SCAN-D4": 538.5, "ωB97M(2)": 580.8, "CCSD(T)": 577.7}, {"member": "BCl2(OtBu) (X = OtBu, tert-butoxo)", "ωB97M-V": 571.2, "PBE0-D3(BJ)": 543.1, "r²SCAN-D4": 528.8, "ωB97M(2)": 570.9, "CCSD(T)": 567.9}, {"member": "BCl2(OPh) (X = OPh, phenoxo)", "ωB97M-V": 488.5, "PBE0-D3(BJ)": 463.2, "r²SCAN-D4": 446.3, "ωB97M(2)": 488.2, "CCSD(T)": 480.8}, {"member": "BCl2(OSiH3) (X = OSiH3, siloxo)", "ωB97M-V": 626.6, "PBE0-D3(BJ)": 600.6, "r²SCAN-D4": 586.5, "ωB97M(2)": 627.0, "CCSD(T)": 624.5}, {"member": "BCl2(OSiMe3) (X = OSiMe3, trimethylsiloxo)", "ωB97M-V": 636.6, "PBE0-D3(BJ)": 610.2, "r²SCAN-D4": 594.6, "ωB97M(2)": 635.4, "CCSD(T)": 632.8}, {"member": "BCl2(SH) (X = SH, sulfanyl)", "ωB97M-V": 445.1, "PBE0-D3(BJ)": 432.6, "r²SCAN-D4": 420.3, "ωB97M(2)": 442.6, "CCSD(T)": 432.9}, {"member": "BCl2(SMe) (X = SMe, methanethiolato)", "ωB97M-V": 436.6, "PBE0-D3(BJ)": 422.9, "r²SCAN-D4": 410.7, "ωB97M(2)": 435.9, "CCSD(T)": 427.7}, {"member": "BCl2(StBu) (X = StBu, tert-butanethiolato)", "ωB97M-V": 433.7, "PBE0-D3(BJ)": 420.2, "r²SCAN-D4": 407.1, "ωB97M(2)": 432.4, "CCSD(T)": 424.3}, {"member": "BCl2(O2CH) (X = O2CH, formato)", "note": "CCSD(T) is unsure for O2CH, whose T1 diagnostic is 0.050. The DFT code warned of O2CH in CCSD(T) (other roots, reference not lowest), so that method's value is less sure.", "ωB97M-V": 552.7, "PBE0-D3(BJ)": 513.8, "r²SCAN-D4": 484.9, "ωB97M(2)": 546.1, "CCSD(T)": 545.3}, {"member": "BCl2(acac) (X = acac, acetylacetonato)", "ωB97M-V": 568.2, "PBE0-D3(BJ)": 550.1, "r²SCAN-D4": 535.4, "ωB97M(2)": 566.2, "CCSD(T)": 554.9}, {"member": "BCl2(hfac) (X = hfac, hexafluoroacetylacetonato)", "ωB97M-V": 541.4, "PBE0-D3(BJ)": 526.3, "r²SCAN-D4": 513.0, "ωB97M(2)": 540.9, "CCSD(T)": 530.5}, {"member": "BCl2(Me-amd) (X = Me-amd, N,N'-dimethylacetamidinato)", "note": "The DFT code warned of Me-amd in CCSD(T) (reference not lowest), so that method's value is less sure.", "ωB97M-V": 524.7, "PBE0-D3(BJ)": 508.6, "r²SCAN-D4": 478.2, "ωB97M(2)": 526.0, "CCSD(T)": 515.0}, {"member": "BCl2(iPr-amd) (X = iPr-amd, N,N'-diisopropylacetamidinato)", "ωB97M-V": 534.5, "PBE0-D3(BJ)": 515.7, "r²SCAN-D4": 484.7, "ωB97M(2)": 532.6, "CCSD(T)": 522.1}, {"member": "BCl2(dmae) (X = dmae, 2-dimethylaminoethoxo)", "ωB97M-V": 628.4, "PBE0-D3(BJ)": 588.2, "r²SCAN-D4": 557.0, "ωB97M(2)": 631.8, "CCSD(T)": 633.9}, {"member": "BCl2(dmp) (X = dmp, 3-dimethylaminopropyl)", "ωB97M-V": 539.6, "PBE0-D3(BJ)": 513.8, "r²SCAN-D4": 484.1, "ωB97M(2)": 542.8, "CCSD(T)": 534.1}], "agreement": {"margin": 4.0, "all methods": {"on_each_member's_sign": {"agree": 55, "disagree": 0}, "on_each_pair's_order": {"agree": 1347, "disagree": 35, "too_close_to_tell": 103}}, "PBE0-D3(BJ) against ωB97M-V": {"on_each_member's_sign": {"agree": 55, "disagree": 0}, "on_each_pair's_order": {"agree": 1398, "disagree": 7, "too_close_to_tell": 80}, "mean_difference": -22.0, "mean_absolute_difference_as_percent_of_the_mean_size": 4.4, "mean_absolute_difference_in_changes_between_members_as_percent_of_their_mean_size": 7.3}, "r²SCAN-D4 against ωB97M-V": {"on_each_member's_sign": {"agree": 55, "disagree": 0}, "on_each_pair's_order": {"agree": 1365, "disagree": 20, "too_close_to_tell": 100}, "mean_difference": -41.1, "mean_absolute_difference_as_percent_of_the_mean_size": 8.3, "mean_absolute_difference_in_changes_between_members_as_percent_of_their_mean_size": 12.1}, "ωB97M(2) against ωB97M-V": {"on_each_member's_sign": {"agree": 55, "disagree": 0}, "on_each_pair's_order": {"agree": 1417, "disagree": 0, "too_close_to_tell": 68}, "mean_difference": -0.378, "mean_absolute_difference_as_percent_of_the_mean_size": 0.5, "mean_absolute_difference_in_changes_between_members_as_percent_of_their_mean_size": 3.4}, "CCSD(T) against ωB97M-V": {"on_each_member's_sign": {"agree": 55, "disagree": 0}, "on_each_pair's_order": {"agree": 1407, "disagree": 2, "too_close_to_tell": 76}, "mean_difference": -7.64, "mean_absolute_difference_as_percent_of_the_mean_size": 1.6, "mean_absolute_difference_in_changes_between_members_as_percent_of_their_mean_size": 5.3}}}, {"quantity": "the length of the bond that breaks, in Å", "methods_and_checks": ["Relaxed in PBE0-D3(BJ), in the DFT code. On 33 measured gas-phase bond lengths, PBE0-D3(BJ) is off by a mean of 0.009 Å (0.5%), and passes the marks that were set beforehand."], "members": [{"member": "BHCl2 (X = H)", "PBE0-D3(BJ)": 1.186}, {"member": "BMeCl2 (X = Me)", "PBE0-D3(BJ)": 1.551}, {"member": "BEtCl2 (X = Et)", "PBE0-D3(BJ)": 1.556}, {"member": "B(nPr)Cl2 (X = nPr, propyl)", "PBE0-D3(BJ)": 1.555}, {"member": "B(iPr)Cl2 (X = iPr, isopropyl)", "PBE0-D3(BJ)": 1.562}, {"member": "B(nBu)Cl2 (X = nBu, butyl)", "PBE0-D3(BJ)": 1.556}, {"member": "B(iBu)Cl2 (X = iBu, isobutyl)", "PBE0-D3(BJ)": 1.555}, {"member": "B(tBu)Cl2 (X = tBu, tert-butyl)", "PBE0-D3(BJ)": 1.572}, {"member": "B(CH2tBu)Cl2 (X = CH2tBu, neopentyl)", "PBE0-D3(BJ)": 1.558}, {"member": "B(CH2SiMe3)Cl2 (X = CH2SiMe3, trimethylsilylmethyl)", "PBE0-D3(BJ)": 1.528}, {"member": "B(CH2Ph)Cl2 (X = CH2Ph, benzyl)", "PBE0-D3(BJ)": 1.563}, {"member": "B(CF3)Cl2 (X = CF3, trifluoromethyl)", "PBE0-D3(BJ)": 1.617}, {"member": "B(vinyl)Cl2 (X = vinyl, vinyl)", "PBE0-D3(BJ)": 1.536}, {"member": "BPhCl2 (X = Ph)", "PBE0-D3(BJ)": 1.54}, {"member": "B(SiH3)Cl2 (X = SiH3, silyl)", "PBE0-D3(BJ)": 2.019}, {"member": "B(SiMe3)Cl2 (X = SiMe3, trimethylsilyl)", "PBE0-D3(BJ)": 2.026}, {"member": "B(SiCl3)Cl2 (X = SiCl3, trichlorosilyl)", "PBE0-D3(BJ)": 2.015}, {"member": "B(GeH3)Cl2 (X = GeH3, germyl)", "PBE0-D3(BJ)": 2.059}, {"member": "BFCl2 (X = F)", "PBE0-D3(BJ)": 1.31}, {"member": "BCl3 (X = Cl)", "PBE0-D3(BJ)": 1.737}, {"member": "BCl2Br (X = Br)", "PBE0-D3(BJ)": 1.898}, {"member": "BCl2I (X = I)", "PBE0-D3(BJ)": 2.118}, {"member": "BCl2(NCO) (X = NCO, isocyanato)", "PBE0-D3(BJ)": 1.405}, {"member": "BCl2(NH2) (X = NH2, amido)", "PBE0-D3(BJ)": 1.384}, {"member": "BCl2(NHMe) (X = NHMe, methylamido)", "PBE0-D3(BJ)": 1.383}, {"member": "BCl2(NHEt) (X = NHEt, ethylamido)", "PBE0-D3(BJ)": 1.383}, {"member": "BCl2(NHiPr) (X = NHiPr, isopropylamido)", "PBE0-D3(BJ)": 1.382}, {"member": "BCl2(NHtBu) (X = NHtBu, tert-butylamido)", "PBE0-D3(BJ)": 1.384}, {"member": "BCl2(NMe2) (X = NMe2, dimethylamido)", "PBE0-D3(BJ)": 1.387}, {"member": "BCl2(NEtMe) (X = NEtMe, ethylmethylamido)", "PBE0-D3(BJ)": 1.387}, {"member": "BCl2(NEt2) (X = NEt2, diethylamido)", "PBE0-D3(BJ)": 1.385}, {"member": "BCl2(NiPr2) (X = NiPr2, diisopropylamido)", "PBE0-D3(BJ)": 1.388}, {"member": "BCl2(NC4H8) (X = NC4H8, pyrrolidino)", "PBE0-D3(BJ)": 1.381}, {"member": "BCl2(NSi2H6) (X = NSi2H6, disilylamido)", "PBE0-D3(BJ)": 1.401}, {"member": "BCl2(hmds) (X = hmds, bis(trimethylsilyl)amido)", "PBE0-D3(BJ)": 1.397}, {"member": "BCl2(OH) (X = OH, hydroxo)", "PBE0-D3(BJ)": 1.341}, {"member": "BCl2(OMe) (X = OMe, methoxo)", "PBE0-D3(BJ)": 1.332}, {"member": "BCl2(OEt) (X = OEt, ethoxo)", "PBE0-D3(BJ)": 1.33}, {"member": "BCl2(OiPr) (X = OiPr, isopropoxo)", "PBE0-D3(BJ)": 1.329}, {"member": "BCl2(OtBu) (X = OtBu, tert-butoxo)", "PBE0-D3(BJ)": 1.324}, {"member": "BCl2(OPh) (X = OPh, phenoxo)", "PBE0-D3(BJ)": 1.341}, {"member": "BCl2(OSiH3) (X = OSiH3, siloxo)", "PBE0-D3(BJ)": 1.332}, {"member": "BCl2(OSiMe3) (X = OSiMe3, trimethylsiloxo)", "PBE0-D3(BJ)": 1.321}, {"member": "BCl2(SH) (X = SH, sulfanyl)", "PBE0-D3(BJ)": 1.787}, {"member": "BCl2(SMe) (X = SMe, methanethiolato)", "PBE0-D3(BJ)": 1.776}, {"member": "BCl2(StBu) (X = StBu, tert-butanethiolato)", "PBE0-D3(BJ)": 1.774}]}]}